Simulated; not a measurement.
{"formula": "HfSi2", "space_group": "Cmcm", "property": "electric field gradients and quadrupole couplings", "method": {"name": "r²SCAN", "program": "dft", "known_error": "In our tests on 74 crystals, 83 quadrupole couplings of various elements lay typically 10% from the measured ones, and within 25% four times in five, though small ones can be far off."}, "notes": ["The gradients are for atoms at rest. Vzz is the tensor's principal value of largest size. A coupling is the size of eQVzz/h, for the isotope's tabulated quadrupole moment Q (Stone, IAEA, INDC(NDS)-0833, 2021). A site's number counts its element's sites in the structure's order.", "Spin–orbit coupling is left out, which can move the gradients at and beside Hf. In our tests it moved some heavy elements' by next to nothing, and Bi's in Bi₂Se₃ by over half."], "caution": "Some of these results are doubtful; see the notes after them.", "structure": {"cell": {"a": 3.652, "b": 14.605, "c": 3.643}, "sites": [["Hf", "4c", 0, 0.1058, 0.25], ["Si", "4c", 0, 0.4469, 0.25], ["Si", "4c", 0, 0.7498, 0.25]], "relaxed_in": "r²SCAN", "starting_structure": "a measured one from the Crystallography Open Database"}, "values": {"sites": {"Hf": {"Vzz_1e21_V_per_m2": 1.46, "asymmetry": 0.54, "Vzz_axis": "along a", "isotope": "177Hf", "quadrupole_coupling_size_MHz": 119, "highest_NQR_line_MHz": 24.8}, "Si1": {"Vzz_1e21_V_per_m2": 3.83, "asymmetry": 0.47}, "Si2": {"Vzz_1e21_V_per_m2": -4.07, "asymmetry": 0.04}}}, "ground_state": {"method": "r²SCAN", "program": "dft", "energy_above_hull_meV_per_atom": 10, "magnetic_order": "none"}, "notes_on_the_results": {"notes": ["At Si1 and Si2, a coarser mesh of k-points may change the gradient by up to a quarter, or by 0.04 × 10²¹ V/m² where it is small."]}, "run_times": {"this_property": ["r²SCAN single point with electric field gradients (6 atoms, 3,960 k-points): 13 s on 16 vCPUs (AMD EPYC).", "r²SCAN single point with electric field gradients (6 atoms, 1,944 k-points): 14 s on 4 vCPUs (AMD EPYC).", "Together these used 4.4 vCPU-minutes."]}}